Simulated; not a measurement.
{"formula": "SiO2", "space_group": "I-42d", "property": "Pockels effect", "method": {"name": "r²SCAN perturbation theory for χ⁽²⁾, the Raman tensors, the Born charges and the vibrations at Γ, in a clamped cell at 0 K and at low optical frequency", "program": "The DFT code, with our own scripts for combining those by Veithen, Gonze and Ghosez's formula", "known_error": "In our tests on ten bulk crystals with gaps over 1.5 eV in r²SCAN, a main entry was typically 16% from the measured one and 0.6 to 1.3 times it, but three or four times off against films of AlN and GaN, and other entries were rougher."}, "notes": ["r is in Voigt's notation, with x, y and z along a, b and c. Symmetry gives the entries that aren't listed, and all change sign in the inverted crystal.", "Each largest value is over all polarisations of the light and directions of the field. The field's sense, which isn't given, is the one that makes r positive, and its parts' signs follow that.", "A field E changes the refractive index n by −n³rE/2.", "The remaining notes are on the crystal's structure and ground state.", "A real form can lie above another if it is made at high pressure or temperature. DFT can also misrank two forms, as r²SCAN puts rutile above anatase, and hcp Co above bcc.", "The gap in r²SCAN is typically 20 to 30% too narrow, by our tests."], "caution": "The crystal's structure or ground state is in some doubt; see the notes after the results.", "structure": {"cell": {"a": 4.949, "c": 7.313}, "sites": [["Si", "4a", 0, 0, 0], ["O", "8d", 0.0977, 0.25, 0.125]], "relaxed_in": "r²SCAN", "starting_structure": "a calculated one from the Materials Project"}, "values": {"largest_r_pm_per_V": 0.58, "largest_n3r_pm_per_V": 1.83, "largest_n3r_over_the_permittivity_along_the_field_pm_per_V": 0.49, "of_the_largest_r": {"light_polarised": "at θ = 52° from z and φ = 45° from x", "field": "at θ = 60° from z and φ = 45° from x", "electrons_part_pm_per_V": 0.41, "ions_part_pm_per_V": 0.17, "clamped_permittivity_along_the_field": 3.75, "vibrations_that_give_most": [{"frequency_cm-1": 142, "part_pm_per_V": 0.27, "kinetic_energy": "98% on O"}, {"frequency_cm-1": 445, "part_pm_per_V": 0.09, "kinetic_energy": "70% on O and 30% on Si"}, {"frequency_cm-1": 784, "part_pm_per_V": -0.08, "kinetic_energy": "86% on Si and 14% on O"}]}, "r_pm_per_V": {"r41": -0.52, "r63": -0.47}, "electrons_parts_pm_per_V": {"r41": -0.36, "r63": -0.36}, "ions_parts_pm_per_V": {"r41": -0.16, "r63": -0.1}, "refractive_indices_for_light_polarised": {"across c": 1.465, "along c": 1.468}}, "measured": ["Measured on SiO2 (quartz, P3121): refractive index 1.553 (single crystal, at 450 nm, in the basal plane).", "Measured on SiO2 (quartz, P3121): refractive index 1.54 (single crystal, at 1000 nm, along c).", "Measured on SiO2 (quartz, P3121): refractive index 1.46 (single crystal, at 4300 nm, in the basal plane).", "Measured on SiO2 (α-quartz, P3121): refractive index 1.553 (at 589 nm, along c).", "Measured on SiO2 (quartz (low, trigonal), P3121): refractive index 1.5442 (single crystal, at 589 nm, in the basal plane).", "Measured on SiO2 (hexagonal): refractive index 1.5479 (single crystal, at 768 nm, along c, 291 K)."], "ground_state": {"method": "r²SCAN", "program": "dft", "energy_above_hull_meV_per_atom": 6, "magnetic_order": "none"}, "notes_on_the_results": {"notes": ["The electrons' response keeps r²SCAN's own gap, which is about 6.6 eV on its k-mesh, though a mesh can miss the band edges. The cell is clamped, as above its acoustic resonances, so the part that a piezoelectric strain adds is left out.", "The product n³r is largest for about the same light and field as r.", "The ratio of n³r to the clamped permittivity along the field is largest for about the same light and field as r.", "The remaining notes are on the crystal's structure and ground state.", "The crystal lies 6 meV per atom above another structure of this formula, a measured one (COD 9005017) in space group P3_221."]}, "run_times": {"this_property": ["r²SCAN DFPT Raman tensors and χ⁽²⁾ with their ground state (6 atoms, 4×4×4 k-mesh): 77 s on 16 vCPUs (AMD EPYC).", "r²SCAN DFPT Γ-point phonons, permittivity and Born charges with their ground state (6 atoms, 5×5×5 k-mesh): 38 s on 4 vCPUs (AMD EPYC).", "Together these used 23 vCPU-minutes."]}}